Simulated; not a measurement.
{"material": "amorphous Nb₅₉Ti₄₁ oxide", "family": "optical oxide films and glasses", "design": {"base": "Ti", "second": "Nb", "second_percent": 59, "third": null, "third_percent": 0, "fourth": null, "fourth_percent": 0}, "nominal_atomic_percent": {"Nb": 17.91, "O": 69.65, "Ti": 12.44}, "method": "One cell of this glass, which learned potentials quenched from the melt and DFT then relaxed. One cell's values scatter about the glass's. Springs kept the hot anions from pairing. So fast a quench leaves more disorder than a real glass has, and the composition may really crystallise or unmix. VASP then calculated the cells in r²SCAN+rVV10 at one k-point, without spin. A cell counts as relaxed if no force is over 0.15 eV/Å. A learned potential proposes how the ions follow a strain or a field, and directions in which it slides are pinned. That can leave one cell's modulus a fifth too high. The moduli are Voigt's averages, an upper bound. Neighbours are counted within 1.32 times the cation's usual distance to its three nearest anions, and their means are over the cations. The mean bond length averages each kind of bond's median. The formation energy is from the elements' crystals and molecules, whose runs had their own cutoff and k-meshes, with no correction. The electrons' responses are plain r²SCAN's. The spectrum is of independent electrons on a finer mesh, with the empty bands raised by HSE06's shift. Tauc's line is fitted where α is 30,000 to 200,000 per cm, and no gap is given where it ends well below the cells' lowest transitions. The index is at 633 nm, from ε∞ in a finite field, with that spectrum's dispersion.", "check_against_measurements": {"summary": "Against measurements on dense films and bulk glasses of oxides and oxynitrides, this method's mean error, and its root-mean-square error in a change, were: density 1% low and 5% (45 cases); Young's modulus 18% low and 21% (29 cases); index 1% high and 3% (34 cases); dielectric constant κ 3% low and 37% (76 cases); Tauc gap 13% low and 23% (31 cases, and 1 with no value). Over amorphous materials of all sorts, they were 1% high and 2% for 50 bond lengths, and 1% high and 13% for 53 coordination numbers. No formation energy or thermal conductivity was compared.", "properties": {"density": {"bar": "met", "least_change_taken_as_resolved": "12%"}, "Young's modulus": {"bar": "missed, with an error in a change of 21% (23% among films), against a bar of 11% and 64% for predicting no change", "least_change_taken_as_resolved": "26%"}, "refractive index": {"bar": "missed, with an error in a change of 4.1% among films, against a bar of 3.5% and 19% for predicting no change", "least_change_taken_as_resolved": "7%"}, "dielectric constant κ": {"bar": "missed, with an error in a change of 37% (45% among films), against a bar of 15% and 90% for predicting no change", "least_change_taken_as_resolved": "57%"}, "Tauc gap": {"bar": "missed, with an error in a change of 23%, against a bar of 9% and 39% for predicting no change", "least_change_taken_as_resolved": "26%"}, "mean bond length": {"bar": "missed, with an error in a change of 2.7% among films, against a bar of 2% and 22% for predicting no change", "least_change_taken_as_resolved": "4%"}, "mean coordination number": {"bar": "missed, with an error in a change of 13% (15% among films), against a bar of 10% and 69% for predicting no change", "least_change_taken_as_resolved": "17%"}}}, "atoms_in_the_cell": {"Nb": 18, "O": 71, "Ti": 13}, "density_g_per_cm3": 3.993, "youngs_modulus_gpa": 76.583, "mean_coordination": 5.387, "mean_bond_length_angstrom": 1.929, "formation_energy_ev_per_atom": -3.005, "bulk_modulus_gpa": 56.942, "shear_modulus_gpa": 30.013, "failures": [], "structure_from_the_learned_potential": {"cubic_cell_side_angstrom": 11.272, "positions_angstrom": {"Nb": [[9.805, 1.874, 1.071], [4.279, 1.063, 0.174], [7.279, 5.117, 6.402], [3.712, 5.254, 6.129], [7.316, 7.107, 2.226], [4.695, 8.754, 2.323], [10.382, 1.117, 5.766], [2.422, 9.855, 5.121], [6.552, 2.059, 2.773], [7.964, 5.72, 9.944], [0.13, 2.288, 9.604], [5.595, 10.913, 5.169], [1.523, 5.019, 3.861], [6.053, 8.833, 10.016], [0.562, 10.12, 8.017], [11.13, 7.628, 10.0], [2.143, 9.991, 0.185], [1.932, 6.138, 0.699]], "O": [[8.158, 8.776, 2.221], [1.812, 3.192, 9.326], [5.724, 0.463, 6.839], [4.278, 9.408, 5.57], [9.774, 3.693, 2.077], [10.706, 10.617, 6.67], [1.86, 5.449, 5.682], [8.23, 6.612, 0.509], [11.091, 6.067, 0.715], [6.702, 9.493, 5.623], [3.419, 5.143, 10.898], [3.996, 9.779, 0.676], [6.712, 0.937, 4.22], [4.622, 7.588, 10.151], [9.147, 1.362, 7.109], [11.002, 4.877, 4.034], [5.173, 0.096, 9.94], [11.052, 8.404, 8.235], [7.323, 7.636, 9.584], [4.455, 2.74, 10.844], [6.18, 5.318, 10.341], [0.012, 1.508, 2.381], [9.756, 0.115, 4.292], [8.04, 4.805, 8.241], [3.78, 4.914, 7.989], [7.274, 3.735, 3.508], [7.174, 1.985, 9.062], [0.425, 0.588, 8.879], [1.447, 8.111, 0.856], [9.773, 1.464, 10.558], [9.8, 6.502, 9.512], [7.97, 1.972, 1.507], [3.597, 6.914, 1.398], [10.804, 9.088, 2.996], [9.65, 11.177, 1.491], [2.995, 9.102, 3.147], [0.857, 1.789, 6.129], [5.644, 4.936, 5.364], [10.078, 8.804, 11.105], [1.795, 2.999, 3.749], [3.656, 5.24, 3.919], [1.824, 4.466, 1.758], [3.645, 0.467, 4.915], [4.334, 2.391, 8.386], [5.913, 5.494, 1.791], [1.382, 6.62, 2.802], [8.7, 5.93, 2.827], [5.628, 9.186, 8.196], [2.54, 0.37, 10.696], [1.201, 10.442, 1.689], [1.249, 9.42, 9.882], [2.891, 1.621, 1.565], [3.433, 3.176, 5.872], [10.238, 3.219, 8.588], [1.176, 11.107, 4.305], [4.916, 3.064, 2.903], [4.217, 7.007, 6.352], [7.387, 9.962, 10.989], [2.127, 10.088, 7.03], [8.877, 4.371, 10.931], [9.673, 2.694, 4.799], [7.302, 3.184, 6.595], [1.415, 6.534, 10.133], [1.377, 8.425, 4.806], [8.704, 5.339, 5.344], [5.959, 7.97, 0.881], [5.437, 10.126, 3.175], [5.845, 7.492, 3.4], [6.795, 6.905, 6.875], [5.581, 0.936, 1.498], [0.335, 2.76, 0.265]], "Ti": [[5.618, 1.191, 8.516], [2.474, 1.936, 5.164], [5.343, 4.733, 3.385], [10.983, 10.93, 3.038], [4.881, 6.225, 0.112], [9.545, 5.326, 1.137], [8.809, 9.679, 0.76], [9.229, 4.149, 3.913], [1.181, 8.456, 2.766], [1.5, 2.586, 1.846], [8.365, 2.778, 8.007], [5.618, 8.292, 6.606], [3.517, 3.737, 9.38]]}}, "structure_relaxed_by_dft": {"cubic_cell_side_angstrom": 11.257, "positions_angstrom": {"Nb": [[9.743, 1.911, 1.037], [4.323, 1.008, 0.151], [7.26, 5.108, 6.406], [3.713, 5.223, 6.136], [7.324, 7.114, 2.241], [4.673, 8.714, 2.336], [10.299, 1.143, 5.747], [2.445, 9.85, 5.125], [6.512, 2.051, 2.764], [7.937, 5.842, 9.878], [0.118, 2.319, 9.55], [5.619, 10.879, 5.177], [1.536, 4.902, 3.896], [5.962, 8.93, 10.089], [0.552, 10.125, 7.996], [11.13, 7.651, 10.003], [2.139, 9.971, 0.175], [1.955, 6.14, 0.705]], "O": [[8.162, 8.77, 2.3], [1.823, 3.217, 9.351], [5.758, 0.434, 6.858], [4.277, 9.362, 5.565], [9.722, 3.719, 2.031], [10.697, 10.635, 6.652], [1.844, 5.377, 5.71], [8.207, 6.653, 0.507], [11.09, 6.124, 0.666], [6.694, 9.44, 5.664], [3.437, 5.101, 10.924], [4.035, 9.77, 0.718], [6.704, 0.934, 4.223], [4.601, 7.611, 10.198], [9.067, 1.34, 7.116], [10.993, 4.766, 4.053], [5.311, 11.207, 9.954], [11.013, 8.428, 8.222], [7.256, 7.713, 9.616], [4.616, 2.673, 10.766], [6.162, 5.345, 10.273], [11.21, 1.602, 2.41], [9.811, 0.097, 4.261], [8.038, 4.81, 8.234], [3.905, 4.801, 7.982], [7.223, 3.757, 3.498], [7.102, 2.03, 9.072], [0.422, 0.601, 8.89], [1.513, 8.15, 0.949], [9.689, 1.577, 10.486], [9.781, 6.552, 9.468], [7.908, 2.017, 1.488], [3.606, 6.882, 1.44], [10.851, 9.131, 2.831], [9.618, 11.225, 1.478], [2.944, 9.076, 3.137], [0.808, 1.792, 6.062], [5.617, 4.936, 5.357], [10.105, 8.789, 11.135], [1.856, 2.932, 3.7], [3.631, 5.215, 3.93], [1.787, 4.435, 1.726], [3.671, 0.426, 4.938], [4.195, 2.202, 8.372], [5.92, 5.477, 1.756], [1.342, 6.516, 2.836], [8.722, 5.936, 2.803], [5.549, 9.153, 8.219], [2.716, 0.272, 10.537], [1.131, 10.717, 1.459], [1.216, 9.409, 9.872], [2.903, 1.649, 1.415], [3.425, 3.131, 5.856], [10.247, 3.249, 8.488], [1.259, 11.095, 4.204], [4.881, 3.067, 2.887], [4.157, 6.979, 6.385], [7.404, 9.936, 11.084], [2.14, 10.118, 7.011], [8.867, 4.451, 10.865], [9.551, 2.675, 4.775], [7.268, 3.19, 6.608], [1.48, 6.589, 10.146], [1.336, 8.42, 4.854], [8.661, 5.359, 5.316], [5.963, 7.978, 0.92], [5.424, 10.07, 3.218], [5.83, 7.422, 3.418], [6.734, 6.858, 6.969], [5.55, 0.87, 1.561], [0.318, 2.738, 0.241]], "Ti": [[5.602, 1.135, 8.533], [2.471, 1.887, 5.16], [5.338, 4.734, 3.364], [11.046, 10.98, 2.971], [4.904, 6.185, 0.119], [9.535, 5.355, 1.079], [8.832, 9.662, 0.832], [9.179, 4.166, 3.884], [1.175, 8.314, 2.897], [1.485, 2.574, 1.779], [8.335, 2.78, 8.027], [5.589, 8.258, 6.656], [3.563, 3.652, 9.367]]}}, "run_times": ["melt and quench on the learned potential PET-MAD-S 1.6 (with VASP's single points, to correct its pressure), 6 runs (99 to 102 atoms): 5,474 to 8,962 s each on 4 vCPUs (AMD EPYC).", "r²SCAN+rVV10 relaxation in VASP, 6 runs (99 to 102 atoms): 415 to 2,727 s each on 16 vCPUs (AMD EPYC, Intel Xeon).", "r²SCAN response to a field in VASP, 4 runs (99 to 102 atoms): 1,986 to 4,565 s each on 16 vCPUs (AMD EPYC, Intel Xeon).", "r²SCAN+rVV10 force constants in VASP, 4 runs (99 to 102 atoms): 733 to 2,877 s each on 16 vCPUs (AMD EPYC, Intel Xeon).", "r²SCAN+rVV10 elastic constants in VASP, 6 runs (99 to 102 atoms): 1,219 to 2,781 s each on 16 vCPUs (AMD EPYC, Intel Xeon).", "HSE06 levels in VASP, 4 runs (99 to 102 atoms): 202 to 383 s each on 16 vCPUs (AMD EPYC, Intel Xeon).", "r²SCAN optical spectrum in VASP, 4 runs (99 to 102 atoms): 612 to 1,325 s each on 16 vCPUs (AMD EPYC, Intel Xeon)."]}